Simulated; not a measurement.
{"formula": "Eu4As2O", "space_group": "I4/mmm", "property": "orbital make-up of the electronic states", "method": {"name": "r²SCAN+rVV10, with Löwdin's projections of the states", "program": "our DFT code", "known_error": "In our tests on 61 crystals, our DFT code and VASP agreed within 0.05 eV on a centre and 1 point on a share nine times in ten, but another choice of orbitals often changes a share by 10 to 60% of itself, and typically moves a centre by 0.1 eV, or by 0.3 for an early metal's d and 0.7 for a metal's p."}, "notes": ["Our DFT code projects the states on free atoms' orbitals, made orthogonal by Löwdin's method, and our own script averages over energy, so counts and shares are approximate.", "A shell's centre is the mean energy of the middle 80% of its filled states, over all its element's atoms, and its marks are the means around their 10% and 90% points. Its count includes its share of the bonds, so a formally empty shell has one too.", "What a shell has below the lowest energy that is counted, as in the 2s bands of N, O and F, is left out, so its count can be short.", "Energies are from the Fermi level, and states are counted down to −12 eV, or −17 for As 4s. A shell may have gaps between its marks, so its centre is a mean and needn't be a level. Weight in a distant band can pull a mark far out, and the centre too.", "Densities of states are of both spins, and are converged to about 5%, except beside narrow peaks and in dips. Those at the Fermi level are averaged over about 0.1 eV, so beside a steep edge they take in its tail.", "The rest of the states lies in shells that aren't named, such as most elements' outer s, or in no orbital, as between the atoms. Most metals' empty p shells aren't projected on, so their neighbours' counts and shares take in part of that weight.", "The d shell of Eu is wide enough to take in part of the neighbours' states, so its weight in the filled states and at the Fermi level can be too high.", "These states are calculated without spin–orbit coupling, which would split Eu 4f.", "The remaining notes are on the crystal's structure and ground state.", "r²SCAN can make the volume of a compound of divalent Eu 5% too small."], "caution": "The crystal's structure or ground state is in some doubt; see the notes after the results.", "values": {"filled_shells": {"Eu 5d": {"electrons_per_atom": 1.3, "centre_eV": -3.55, "lower_mark_eV": -9.3, "upper_mark_eV": -0.9}, "Eu 4f": {"electrons_per_atom": 6.9, "centre_eV": -0.51, "lower_mark_eV": -0.7, "upper_mark_eV": -0.4}, "As 4s": {"electrons_per_atom": 1.5, "centre_eV": -10.65, "lower_mark_eV": -10.9, "upper_mark_eV": -10.5}, "As 4p": {"electrons_per_atom": 3.8, "centre_eV": -2.64, "lower_mark_eV": -3.5, "upper_mark_eV": -1.9}, "O 2p": {"electrons_per_atom": 4.7, "centre_eV": -5.18, "lower_mark_eV": -5.9, "upper_mark_eV": -4.1}}, "states_at_the_fermi_level_per_eV_per_atom": 0.088, "mean_states_per_eV_per_atom_in_ranges_from_the_fermi_level": {"−1.5 to 0 eV": 2.67, "−0.3 to 0 eV": 0.49, "0 to 0.3 eV": 0.15, "0 to 1.5 eV": 0.52}, "shares_at_the_fermi_level_percent": {"Eu 4f": 57, "Eu 5d": 29, "As 4p": 7, "O 2p": 3, "As 4s": 1, "the rest": 4}, "states_at_the_fermi_level_per_eV_per_atom_of_its_element": {"Eu 5d": 0.044, "Eu 4f": 0.087, "As 4s": 0.003, "As 4p": 0.021, "O 2p": 0.017}}, "structure": {"cell": {"a": 4.71, "c": 15.83}, "sites": [["Eu", "4c", 0, 0.5, 0], ["Eu", "4e", 0, 0, 0.1725], ["As", "4e", 0, 0, 0.3647], ["O", "2a", 0, 0, 0]], "relaxed_in": "r²SCAN+rVV10", "starting_structure": "a measured one from the Crystallography Open Database"}, "ground_state": {"method": "r²SCAN+rVV10", "program": "our DFT code", "energy_above_hull_meV_per_atom": 3, "magnetic_order": "ferromagnetic"}, "notes_on_the_results": {"notes": ["Within 1.5 eV of the Fermi level the density of states, per eV and atom and averaged over about 0.1 eV, is highest (12.65) at −0.50 eV. It stays above half of that from −0.62 to −0.38 eV. Unaveraged, it is under 0.002, as in a gap or a very light band, from about −1.49 to −0.84 eV.", "The remaining notes are on the crystal's structure and ground state.", "Its volume ends 6% smaller than in the measured structure from which it began, which is beyond the usual error.", "r²SCAN puts europium's filled 4f states too high, which often closes a gap, and then makes its magnetic order unreliable. In that functional the crystal's electrons nearly fill whole bands, so the real one may well be a semiconductor.", "r²SCAN+rVV10 can choose the wrong magnetic order in a metal."]}, "run_times": {"this_property": ["Our DFT code, r²SCAN+rVV10 single point with density of states (7 atoms, 8×8×8 k-mesh, 15×15×15 k-mesh for the density of states, spin-polarised): 62 s on 16 vCPUs (AMD EPYC)."]}}